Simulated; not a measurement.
{"formula": "Cd5SeS4", "space_group": "R3m", "property": "point defect", "of": {"defect": "Fe on Cd's site", "site": ["Cd", "3a", 0, 0, 0]}, "method": {"name": "HSE06 supercell at one k-point, with the atoms held where r²SCAN+rVV10 left them after a search in PBEsol, and corrected for its size", "program": "VASP 6.6.1, with our DFT code for the band gap and the permittivities, and pydefect 0.10.1 for the correction", "known_error": "Twelve levels of V to Ni in five semiconductors, none an oxide or halide, lay 0.2 eV too near the valence band on average and up to 0.75."}, "notes": ["Where Fe has a partly filled d or f shell, its levels are less sure, since its structures and spins are r²SCAN's, and a hybrid too can misplace such a shell.", "An electron that might trap itself beside it wasn't sought. Places off the site weren't searched at a charge of 0, and so small an ion may lie lower at one. Only the nearest neighbours are listed, so longer bonds may be left out.", "The remaining notes are on the crystal's structure and ground state.", "The gap in r²SCAN+rVV10 is typically 20 to 30% too narrow, by our tests."], "values": {"host_band_gap_eV": 1.71, "stable_charges": [1, 0], "transition_levels": [{"charges": "+1/0", "above_valence_band_eV": 0.49, "below_conduction_band_eV": 1.22}]}, "structure": {"cell": {"a": 4.171, "c": 51.133}, "sites": [["Cd", "3a", 0, 0, 0], ["Cd", "3a", 0, 0, 0.1965], ["Cd", "3a", 0, 0, 0.3987], ["Cd", "3a", 0, 0, 0.5955], ["Cd", "3a", 0, 0, 0.7976], ["Se", "3a", 0, 0, 0.6471], ["S", "3a", 0, 0, 0.0494], ["S", "3a", 0, 0, 0.2461], ["S", "3a", 0, 0, 0.4483], ["S", "3a", 0, 0, 0.8472]], "relaxed_in": "r²SCAN+rVV10", "starting_structure": "a calculated one from the Alexandria database"}, "ground_state": {"method": "r²SCAN+rVV10", "program": "our DFT code", "energy_above_hull_meV_per_atom": 7, "magnetic_order": "none"}, "notes_on_the_results": {"notes": ["Charges from +2 to −4 were calculated, in a supercell of 70 atoms whose images lie 11.0 Å apart. There, at one k-point, VASP relaxed 37 defect structures with PBEsol, and then, with r²SCAN+rVV10, the best at each charge that the defect held. A relaxation stops, often at its first step in the second functional, once it is predicted to gain under 4 meV more in the first or 8 meV in the second, and that gain is counted. One that runs out of steps may have up to 50 meV left. The size correction (after Kumagai and Oba) uses a static permittivity of 9.1 to 9.2 by axis. Of three sites it is on the one that is lowest at a charge of 0, by 0.19 and 0.22 eV in PBEsol. Its other charges were started only there, and on another site its levels may differ. Of the five sites that Cd has, only three were calculated.", "VASP then ran HSE06 on two of the defect's structures and on the perfect cell, with the atoms held. Those are the states that were stable in r²SCAN or might become so, and the hybrid hasn't tested any other charge. The valence-band top is the perfect cell's highest level, moved by r²SCAN's step from its k-point to the true top, and the gap of 1.7 eV is HSE06's by our DFT code.", "As the Fermi level rises through the gap, the defect's charge goes from +1 to 0. (+1/0) lies 0.49 eV above the valence-band top and 1.22 eV below the conduction-band bottom. No negative state was found to be stable in the gap.", "Counting from the valence-band top, the study from r²SCAN+rVV10's energies, in the same gap, has (+1/0) at 0.90 eV.", "At a charge of 0, with four unpaired electrons and 96% of the atoms' spin on one Fe, it has 1 S at 2.33 Å and 3 Se at 2.44 Å, where Cd had 1 S at 2.53 Å and 3 Se at 2.61 Å. At a charge of +1, with five unpaired electrons and 86% of the atoms' spin on one Fe, it has 1 S at 2.28 Å and 3 Se at 2.39 Å, where Cd had 1 S at 2.53 Å and 3 Se at 2.61 Å."]}, "run_times": {"this_property": ["Our DFT code, r²SCAN single point, 2 runs (10 atoms): 5 s (49 k-points) and 12 s (196 k-points) on 4 vCPUs (Intel Xeon).", "Our DFT code, r²SCAN single point with band energies, 3 runs (10 atoms): from 11 s (100 k-points, bands at 4 k-points) to 26 s (49 k-points, bands at 3 k-points) on 4 vCPUs (Intel Xeon), summing to 53 s.", "Our DFT code, HSE06 single point (10 atoms, 100 k-points): 60 s on 16 vCPUs (Intel Xeon).", "Our DFT code, r²SCAN DFPT Γ-point phonons, permittivity and Born charges with their ground state (10 atoms, 121 k-points, 864-point k-mesh for the field's response in a reduced basis): 24 min on 16 vCPUs (Intel Xeon).", "pydefect, finite-size charge corrections, 39 runs: 2 to 4 s each on 4 vCPUs, summing to 98 s.", "Its runs, timed or not, include those on the perfect crystal, and the semilocal search for the defect's structures."]}}